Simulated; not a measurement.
{"formula": "Gd3Y5O12", "space_group": "P1", "property": "piezoelectric response", "method": {"name": "r²SCAN, from the Berry phases and stresses of strained cells, the Born charges and the vibrations at Γ, at 0 K, with those charges from Berry phases, and with the electronic permittivity in HSE06, in its magnetic order", "program": "dft", "known_error": "In our tests of r²SCAN on three crystals like wurtzite, d₃₃ was 2 to 20% from the measured one, and a soft crystal's coefficients, or those whose electrons' and atoms' parts largely cancel, can be much further off; none of those tests was on a magnet."}, "notes": ["Perturbation theory here doesn't take r²SCAN with spin, so the electronic permittivity, on which k² and g rest in part, is HSE06's. In our tests HSE06's electronic permittivity was 5% below the measured one in MnO, and 7 to 25% below PBEsol+U's in four oxides.", "The coefficients are the independent ones of one domain, in Voigt's notation, with x along a and y in the plane of a and b. e is for a held strain, and d for a free crystal. Both change sign in the inverted crystal.", "The remaining notes are on the crystal's structure and ground state.", "The gap in r²SCAN is typically 20 to 30% too narrow, by our tests.", "r²SCAN can choose the wrong magnetic order, or give one to a crystal that really has none."], "caution": "Some of these results are doubtful; see the notes after them.", "structure": {"cell": {"a": 9.242, "b": 9.25, "c": 9.251, "alpha": 109.49, "beta": 109.4, "gamma": 109.46}, "sites": [["Gd", "1a", 0, 0, 0], ["Gd", "1a", 0.0315, 0.7498, 0.2182], ["Gd", "1a", 0.2193, 0.968, 0.6878], ["Gd", "1a", 0.2836, 0.4677, 0.2509], ["Gd", "1a", 0.5017, 0.9365, 0.4358], ["Gd", "1a", 0.7816, 0.4668, 0.7489], ["Y", "1a", 0.0005, 0.4988, 0.5008], ["Y", "1a", 0.2492, 0.219, 0.4696], ["Y", "1a", 0.2513, 0.7161, 0.967], ["Y", "1a", 0.4679, 0.6848, 0.7191], ["Y", "1a", 0.4998, 0.4355, 0.936], ["Y", "1a", 0.5346, 0.2509, 0.2185], ["Y", "1a", 0.7171, 0.9681, 0.1848], ["Y", "1a", 0.7506, 0.2182, 0.9693], ["Y", "1a", 0.7508, 0.7173, 0.4668], ["Y", "1a", 0.9677, 0.1849, 0.7171], ["O", "1a", 0.0135, 0.7483, 0.9559], ["O", "1a", 0.0193, 0.2598, 0.9973], ["O", "1a", 0.0234, 0.4458, 0.7276], ["O", "1a", 0.2085, 0.4463, 0.4598], ["O", "1a", 0.2198, 0.2313, 0.7098], ["O", "1a", 0.2404, 0.6764, 0.1947], ["O", "1a", 0.2615, 0.7568, 0.7401], ["O", "1a", 0.2848, 0.2071, 0.2322], ["O", "1a", 0.2928, 0.993, 0.4801], ["O", "1a", 0.479, 0.9878, 0.2031], ["O", "1a", 0.4826, 0.178, 0.9399], ["O", "1a", 0.4907, 0.6862, 0.9797], ["O", "1a", 0.5144, 0.4899, 0.198], ["O", "1a", 0.5178, 0.4565, 0.6966], ["O", "1a", 0.5252, 0.7288, 0.5132], ["O", "1a", 0.7109, 0.1861, 0.7007], ["O", "1a", 0.7158, 0.9476, 0.9265], ["O", "1a", 0.7397, 0.4783, 0.4969], ["O", "1a", 0.7634, 0.9573, 0.4358], ["O", "1a", 0.7785, 0.4862, 0.0097], ["O", "1a", 0.7939, 0.2497, 0.2393], ["O", "1a", 0.9784, 0.704, 0.4271], ["O", "1a", 0.9795, 0.9812, 0.2416], ["O", "1a", 0.9859, 0.9454, 0.7349]], "relaxed_in": "r²SCAN", "starting_structure": "a calculated one from the Materials Project"}, "values": {"largest_longitudinal_e_C_per_m2": 0.03, "largest_longitudinal_d_pC_per_N": 0.1, "largest_shear_d_pC_per_N": 0.2, "size_of_hydrostatic_d_pC_per_N": 0.2, "largest_longitudinal_g_mV_m_per_N": 1.2, "largest_thickness_coupling_k2_percent": 0.0, "largest_shear_thickness_coupling_k2_percent": 0.0, "largest_clamped_film_e31f_C_per_m2": 0.01, "largest_harvesting_figure_GPa": 0.0, "e_C_per_m2": {"e11": 0.02, "e12": 0.02, "e13": 0.01, "e14": 0.0, "e15": 0.0, "e16": 0.0, "e21": 0.01, "e22": 0.01, "e23": 0.0, "e24": 0.0, "e25": 0.0, "e26": 0.01, "e31": 0.01, "e32": 0.01, "e33": 0.02, "e34": 0.01, "e35": 0.01, "e36": 0.0}, "d_pC_per_N": {"d11": 0.1, "d12": 0.0, "d13": 0.0, "d14": 0.0, "d15": 0.1, "d16": 0.0, "d21": 0.0, "d22": 0.0, "d23": 0.0, "d24": 0.1, "d25": 0.0, "d26": 0.1, "d31": 0.0, "d32": 0.0, "d33": 0.1, "d34": 0.1, "d35": 0.1, "d36": 0.0}}, "ground_state": {"method": "r²SCAN", "program": "dft", "energy_above_hull_meV_per_atom": 1, "magnetic_order": "ferrimagnetic", "kind_of_order_is_decided_in_this_method": false}, "notes_on_the_results": {"notes": ["Elastic constants, with the atoms free and no field: C₁₁ = 239, C₁₂ = 99.3, C₁₃ = 99.3, C₂₂ = 234, C₂₃ = 105, C₃₃ = 235, C₄₄ = 65.3, C₅₅ = 59.1 and C₆₆ = 58.8 GPa, among others.", "The longitudinal e is largest in size along (x, y, z) = (0.66, 0.42, 0.63), at +0.03 C/m². Of that, −0.01 comes from the electrons with the atoms held, and +0.04 from the atoms' shifts.", "A plate's most nearly longitudinal thickness vibration has a coupling k² of under 0.1%, however the plate is cut. A shear thickness vibration's k² is under 0.1% in any cut.", "In a film that its substrate holds in the plane, the transverse coefficient e₃₁,f, which is the charge on its faces for a stretch in the plane, is up to 0.01 C/m² in size, with the film's normal along (x, y, z) = (0.72, −0.24, 0.65). The harvesting figure e₃₁,f²/ε is under 0.1 GPa.", "In size, the largest longitudinal d is 0.1 pC/N, along (x, y, z) = (0.60, 0.48, 0.63). The largest voltage coefficient g of a plate with electrodes on its faces, which is d over the free crystal's permittivity, both along its normal, is 1.2 mV m/N, along (x, y, z) = (0.61, 0.48, 0.63). The largest shear coefficient of any cut is 0.2 pC/N in size, with the field along (x, y, z) = (−0.16, 0.00, 0.99), and the shear in a plane that contains the field. The hydrostatic coefficient, which is the polarisation that an equal pressure on all sides gives, is 0.2 pC/N in size.", "No total e here reaches 0.1 C/m², and two programs' values can differ by 0.02 C/m², so e and the figures that follow from it are rough.", "For comparison, the crystal was relaxed again and calculated wholly in PBEsol. Its volume there is 2.0% smaller. Its gap on the k-mesh is then 3.41 eV. That gives a largest longitudinal e of 0.03 C/m² and d of 0.1 pC/N. That relaxation, and any run in PBEsol with phonons or Berry phases, count in this record's times, but not in its values.", "The remaining notes are on the crystal's structure and ground state.", "The magnetic order is undecided, since the lowest states are too close to rank with confidence.", "The gap depends on the order: in r²SCAN and on the same k-points, another state, with opposed spins and no net moment, has a gap that is 0.06 eV wider."]}, "run_times": {"this_property": ["r²SCAN finite-difference Γ-point phonons with their ground state (40 atoms, 3×3×3 k-mesh, spin-polarised): 1.9 h on 16 vCPUs (AMD EPYC).", "r²SCAN single point with Berry-phase polarisation, 254 runs (40 atoms, 3×3×3 k-mesh, spin-polarised): 37 s to 2.2 min each on 16 vCPUs (AMD EPYC), summing to 3.7 h.", "HSE06 single point (40 atoms, 8 k-points, spin-polarised): 2.1 min on 16 vCPUs (AMD EPYC).", "HSE06 DFPT permittivity and Born charges with their ground state (40 atoms, 8 k-points, further k-points of its own for the field's response, spin-polarised): 17 min on 32 vCPUs (AMD EPYC).", "PBEsol single point, 2 runs (40 atoms, spin-polarised): 34 s (3×3×3 k-mesh) and 70 s (4×4×4 k-mesh) on 16 vCPUs (AMD EPYC).", "PBEsol relaxation (40 atoms, 3×3×3 k-mesh, spin-polarised, 6 steps): 56 s on 16 vCPUs (AMD EPYC).", "PBEsol single point with band energies, 3 runs (40 atoms, 4×4×4 k-mesh, spin-polarised): from 88 s (bands at 30 k-points) to 2.5 min (bands at 82 k-points) on 16 vCPUs (AMD EPYC), summing to 5.5 min.", "PBEsol DFPT Γ-point phonons, permittivity and Born charges with their ground state (40 atoms, 3×3×3 k-mesh, further k-points of its own for the field's response, spin-polarised): 25 min on 16 vCPUs (AMD EPYC).", "PBEsol single point with Berry-phase polarisation, 13 runs (40 atoms, 3×3×3 k-mesh, spin-polarised): 31 to 40 s each on 16 vCPUs (AMD EPYC), summing to 7.7 min.", "Together these used 110 vCPU-hours."]}}